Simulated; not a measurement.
{"film": "amorphous Ga–Zn oxide (Ga:Zn = 1:1)", "defect": "one added H", "method": "Plane-wave PAW DFT in VASP 6.6.1, with the potentials In_d, Ga_d_GW, Zn, O and H, at 450 eV, in a periodic amorphous cell of about 72 metal atoms, made self-consistent at the one k-point (¼, ¼, ¼). Each run begins with a rough one in PBEsol, which in a charged cell gives a BRMIX warning, as it starts from neutral atoms. Every run is a single point at a structure that r²SCAN relaxed in our DFT code, in a cell that a learned potential had quenched. A defect's structure is a minimum from a search about one site. It needn't be the lowest there, nor its charge the stable one. The cell has one defect for about 100 O, and a uniform background cancels any charge. Its O are matched to the perfect film's by the least movement, which also names any vacant site, and a distance from the defect is from the nearest of that site and its H. r²SCAN and LAK are meta-GGAs, and HSE06 is a screened hybrid. A quadrupole coupling, as NMR sees it, is C_Q = eQV_zz/h, where V_zz is the largest principal value in size of the electric field gradient at the nucleus, with the atoms at rest and no spin. η is that tensor's asymmetry, from 0 to 1, and near 1 the sign of C_Q means little. Q is 2.85783 for ²H, −25.58 for ¹⁷O, 772 for ¹¹⁵In, 107 for ⁷¹Ga and 122 for ⁶⁷Zn, in mb (Pyykkö, Mol. Phys. 116, 1328, 2018), the last good to 8%. The cores are frozen, so their polarisation is left out. The atoms described are any H, any hydroxyl's O, the nearest metal to any H on metal and, where electrons are trapped, the nearby metal or pair of metals whose spheres gain most s electrons in r²SCAN. Beside an H, those must also match the metals that hold the electrons in our DFT code. If that leaves no O or no metal, the most changed one is added, which is that within 4 Å whose 1s level the defect moves most, up or down. In, Ga and Zn count as bonded to O within 2.65, 2.35 and 2.5 Å, and to H within 2.45, 2.2 and 2.25, and H to O within 1.3.", "film's_making": "The film is modelled by 8 cubic, periodic and stoichiometric cells of 162 atoms, with no surface and no hydrogen of their own. A learned potential cooled each from a melt, at 10 K/ps from 1,900 to 700 K, at no pressure. r²SCAN relaxed the cells to zero pressure, though a cube keeps a shear stress of about 1 GPa, and aged them: it put a vacancy (neutral, and +2) or a proton at each O, or a hydride beside each metal atom, relaxed, undid that and relaxed again, and kept any form that was over 0.04 eV lower with no O–O or metal–metal bond. A wider search can still find lower ones. A sputtered or ALD film isn't made so, and its structure may differ.", "known_errors": "Against PySCF's r²SCAN with all electrons in 11 small molecules, the gradients at In, Ga and Zn were on average 10 to 12% too small with the usual potentials, and 2 to 4% with semicore ones, which free the next s and p shells. With either they were about 4% too small at O, and 3% too large at H. In four cells of amorphous InGaZnO₄, semicore potentials raised In's by 10%, Ga's by 9% and Zn's by 4%. No value here is corrected for that. In five defects' cells with the usual potentials, a cutoff of 600 eV or four k-points moved an element's in r²SCAN by under 1% on average. No larger cell was tried, and no second code has repeated a film.", "lab_check": "Against seven measured couplings of Zn, Ga and O in crystalline oxides and hydroxides, r²SCAN's median miss was 20%, which misses our bar of 15%, LAK's 20% and HSE06's 18%. r²SCAN's were 20 to 26% too small at three Ga, 43% at the one Zn, and up to 17% too large at three O. With semicore potentials, which we tried afterwards, its median miss was 18%. We found none at In or H, or in a film.", "series": "Quadrupole couplings: added H atoms in amorphous Ga–Zn oxide (Ga:Zn = 1:1)", "cell": {"name": "cell 4, site 82", "atoms_with_no_defect": "Ga36 Zn36 O90", "side_Å": 12.64, "film's_density_g/cm³": 5.17}, "charge": "−1", "hydrogen_is": "a hydroxyl", "atoms_within_4_Å_of_the_defect_or_described_below,_by_their_numbers_in_this_cell,_xyz_in_Å": "H 162: 0.00 0.00 0.00; O 137: -0.44 -0.74 -0.44; O 113: 0.91 0.53 1.74; O 149: 1.53 1.56 -0.90; Ga 16: 2.27 -0.60 0.98; Zn 59: -1.95 -0.42 -1.64; Zn 65: -0.82 -2.66 0.28; Zn 45: -0.32 -0.76 2.71; Ga 20: 1.98 -2.16 -0.94; O 81: -2.16 -0.48 2.21; O 82: 1.62 -1.14 -2.45; Zn 70: 0.20 2.78 -1.48; Zn 62: 2.16 2.18 0.87; Ga 32: 2.20 0.60 -2.29; O 77: -0.96 3.12 0.09; O 133: -3.26 0.54 -0.51; Ga 26: -3.16 -0.84 0.75; O 144: -2.55 -2.16 -0.40; Zn 52: 0.07 2.17 2.72; Zn 64: -2.70 2.34 0.33; O 98: -0.16 -2.89 2.16; O 122: 0.67 -3.57 -0.64; O 92: -1.29 -0.27 -3.50; O 139: 3.62 0.73 0.91; O 90: -1.15 2.54 -2.85", "about_this_form": ["A wider search in r²SCAN has since found a lower form at this site and charge.", "Its H is bonded as at charge +1, and metals nearby trap the two further electrons. Except in Ga-rich films with no In, such forms nearly always lie over their site's form at +1 in HSE06, even with the Fermi level at the conduction edge.", "The film doesn't go back once this defect is undone, so its changes include a lasting rearrangement."], "nuclei": [{"nucleus": "²H of atom 162", "is": "a hydroxyl's H", "neighbours_(and_how_many_O_each_metal_has)": "nearest O at 0.970 and 2.04 Å; its O has Zn at 1.96 Å (5 O), Zn at 2.08 Å (4 O)", "C_Q_MHz": {"r²SCAN": 0.278, "LAK": 0.278, "HSE06": 0.279}, "η": {"r²SCAN": 0.08, "LAK": 0.08, "HSE06": 0.08}}, {"nucleus": "¹⁷O of atom 137", "is": "a hydroxyl's O", "neighbours_(and_how_many_O_each_metal_has)": "Zn at 1.96 Å (5 O), Zn at 2.08 Å (4 O); H at 0.970 Å", "from_the_defect_Å": 0.97, "in_the_perfect_film": "Ga at 1.83 Å (4 O), Ga at 1.83 Å (4 O), Zn at 1.99 Å (4 O)", "moved_from_there_Å": 2.5, "in_the_perfect_film_in_r²SCAN": {"C_Q_MHz": -4.78, "η": 0.98}, "C_Q_MHz": {"r²SCAN": 6.51, "LAK": -6.5, "HSE06": 6.57}, "η": {"r²SCAN": 0.93, "LAK": 0.99, "HSE06": 0.94}}, {"nucleus": "⁷¹Ga of atom 16", "is": "a metal with a share of the trapped electrons", "neighbours": "O at 1.87, 1.91 and 1.93 Å; nearest metal Ga at 2.49 Å", "from_the_defect_Å": 2.54, "in_the_perfect_film": "O at 1.80, 1.83, 1.86 and 1.90 Å; nearest metal Zn at 3.00 Å", "moved_from_there_Å": 1.01, "s_electrons_gained_in_r²SCAN": 0.1, "in_the_perfect_film_in_r²SCAN": {"C_Q_MHz": -12.2, "η": 0.85}, "C_Q_MHz": {"r²SCAN": -19.2, "LAK": -20.9, "HSE06": -20.0}, "η": {"r²SCAN": 0.61, "LAK": 0.56, "HSE06": 0.58}}, {"nucleus": "⁷¹Ga of atom 20", "is": "a metal with a share of the trapped electrons", "neighbours": "O at 1.86, 1.90 and 1.94 Å; nearest metal Ga at 2.49 Å", "from_the_defect_Å": 3.08, "in_the_perfect_film": "O at 1.82, 1.83, 1.87 and 1.88 Å; nearest metal Zn at 3.10 Å", "moved_from_there_Å": 0.66, "s_electrons_gained_in_r²SCAN": 0.09, "in_the_perfect_film_in_r²SCAN": {"C_Q_MHz": 13.5, "η": 0.87}, "C_Q_MHz": {"r²SCAN": 15.1, "LAK": 16.0, "HSE06": 15.6}, "η": {"r²SCAN": 0.78, "LAK": 0.91, "HSE06": 0.82}}], "other_atoms_within_4_Å": {"columns": "the atom (and its neighbours), its distance from the defect in Å, C_Q in MHz in the perfect film in r²SCAN, the same here in r²SCAN, LAK and HSE06, and η here in r²SCAN", "rows": ["O 113 (GaZn3, was GaZn2) 2.04 5.27 5.82 5.51 6.01 0.49", "O 149 (GaZn2, was Ga2Zn) 2.36 4.95 4.71 4.39 4.85 0.58", "Zn 59 (5 O, was 4 O) 2.58 -31.0 27.9 28.4 28.0 0.27", "Zn 65 (4 O) 2.79 21.2 -22.1 -22.5 -23.0 0.83", "Zn 45 (5 O, was 4 O) 2.84 23.3 22.4 22.9 22.7 0.92", "O 81 (Ga2Zn) 3.13 5.46 5.26 4.89 5.46 0.59", "O 82 (Ga2Zn) 3.15 5.66 5.70 5.36 5.86 0.16", "Zn 70 (4 O) 3.15 18.3 29.2 29.7 29.5 0.66", "Zn 62 (5 O, was 4 O) 3.19 19.2 23.9 24.4 23.9 0.23", "Ga 32 (4 O) 3.23 9.9 16.0 16.0 16.6 0.47", "O 77 (GaZn2) 3.27 4.87 4.37 4.11 4.55 0.58", "O 133 (GaZn3) 3.34 1.97 1.64 1.58 1.74 0.98", "Ga 26 (4 O) 3.36 15.0 -12.2 -12.3 -12.8 0.87", "O 144 (GaZn3) 3.36 2.33 3.83 3.58 3.88 0.35", "Zn 52 (4 O) 3.48 30.9 28.0 28.6 28.5 0.86", "Zn 64 (4 O) 3.58 22.7 21.3 21.6 21.5 0.17", "O 98 (GaZn3) 3.62 -2.78 2.92 2.81 2.99 0.61", "O 122 (Ga2Zn) 3.68 5.82 5.03 4.71 5.22 0.83", "O 92 (Ga2Zn2) 3.74 1.63 1.80 1.72 1.89 0.97", "O 139 (GaZn3) 3.81 1.70 1.39 1.34 1.42 0.20", "O 90 (Ga2Zn) 3.99 4.34 4.58 4.27 4.74 0.33"]}, "run_times": ["r²SCAN ground state, with core levels and field gradients, in VASP, 2 runs (162 to 163 atoms): 352 to 636 s each on 16 vCPUs (AMD EPYC).", "LAK ground state, with core levels and field gradients, in VASP (163 atoms): 483 s on 16 vCPUs (AMD EPYC).", "HSE06 ground state, with core levels and field gradients, in VASP (163 atoms): 2,305 s on 16 vCPUs (AMD EPYC)."]}